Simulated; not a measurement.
{"material": "amorphous SiO₂/largely crystalline HfO₂ with an oxide layer of 75% Ce and 25% Nb", "family": "dipole layers between amorphous silica and largely crystalline hafnia", "design": {"dopant": "Nb", "codopant": "Ce", "share": 75}, "added_cations_1e14_per_cm2": {"Ce": 5.44, "Nb": 1.81}, "method": "Learned potentials made this structure. NEP89 quenched the two films, and PET-MAD relaxed them, and then, with every mass set to 25 u, melted the middle of the stack at 5000 K, held it at 3200 K for 4.5 ps, cooled it to 1400 K in 9 ps and then to 100 K, and relaxed it. r²SCAN at 500 eV (PAW, Γ point, dipole correction) then relaxed it for up to 12 steps, towards 0.12 eV/Å. Atoms tagged 0 stayed where the potentials put them, and those tagged 2 moved as one body. The undoped stacks' and crystalline oxides' values were calculated beforehand in the DFT code, with the same PAW files. A threshold shift is the vacuum step of a blank, which is the same stack with a layer of HfO₂, less this stack's.", "check_against_measurements": "This method missed its check: for six elements, differences between mean shifts were 0.32 V off, where 0.25 was allowed and predicting no change gives 0.44. That supports a large change's direction, and not its size. The other quantities are unchecked. No measured shift was compared for Ce. No measured shift was compared for Nb.", "limits": "There is no silicon channel, gate metal or fixed charge, and the layer was put at the interface by hand. The potentials have no explicit long-range electrostatics. PET-MAD's energies favour large dipoles more than r²SCAN's do, so it probably exaggerates differences between layers. The slab's free faces can set its gap. The melt's height is fixed by an assumed volume for each oxide, which the added thickness mostly repeats.", "note": "This is one small glass. Its step scatters from glass to glass by 0.6 to 1.2 V, depending on the layer, so only the mean of many is a prediction. A state's shares are as the DFT code divides it among the atoms, and another division would give other shares.", "zero_of_the_shifts": "The blank only adds HfO₂ to HfO₂, which should shift nothing, yet its vacuum step lies 0.26 ± 0.05 V from that of the stack with no layer, for an unknown cause. So the zero of these shifts is unsure by about that much, and those from the blank were mostly more negative than the measured ones.", "threshold_shift_of_all_cells_V": {"mean": -0.548, "standard_error": 0.058, "cells": 121, "mean_from_the_stack_with_no_layer": -0.285}, "r2SCAN": {"vacuum_step_hafnia_less_silica_eV": -1.007, "slab_gap_eV": 0.917, "highest_filled_state_shares": {"O": 0.95, "Si": 0.0, "Hf": 0.05, "Nb": 0.0, "Ce": 0.0}, "lowest_empty_state_shares": {"O": 0.03, "Si": 0.0, "Hf": 0.0, "Nb": 0.0, "Ce": 0.97}, "threshold_shift_V": -0.601, "largest_force_left_eV_per_angstrom": 0.332, "dopants": {"Ce": {"effective_coordination_number": 4.93, "oxygen_bond_angstrom": 2.232, "share_of_its_oxygens_on_Si": 0.27, "share_of_its_oxygens_on_Hf": 0.54}, "Nb": {"effective_coordination_number": 4.58, "oxygen_bond_angstrom": 1.918, "share_of_its_oxygens_on_Si": 0.09, "share_of_its_oxygens_on_Hf": 0.64}}, "Si_O_Si_bridges": 44, "oxygens_on_one_Si": 9, "O_O_bonds": 0}, "structure_from_the_learned_potentials": {"cell_angstrom": [10.5, 10.5, 29.0], "elements": "O O O Si O Si O Si O O O Si Si O Si O Si O O Si O O O Si Si O O O Si Si O Si O Si O Si O Si O Si O O Si O Si O O O O Si O O O O O O O O O O Si O Si O Si O O O O O Si O Hf Hf O Hf O O O O O O Hf O Hf Hf O Hf O Hf O O O O O Hf Hf Hf O O Hf O Hf O O O O Hf Hf O O O Hf O O O Hf O O Hf O O O Hf O O O O O O Hf O Hf O O O Hf O O Hf O O Hf O O Nb Ce O O O O O O Ce O O O O O Ce Ce O O Ce O Nb O O Ce", "tags": "1110100110100011111010010000001110010101011001001011010100111100100011102221121221221211112211121112121211212121221211222122212121112122121212211111111111111111111111111", "positions_angstrom": [[2.557, 7.377, 12.061], [3.013, 4.784, 11.96], [4.572, 0.772, 9.658], [3.048, 6.274, 8.247], [5.845, 5.81, 9.771], [3.704, 4.766, 5.782], [3.866, 1.414, 7.292], [4.593, 2.226, 10.457], [0.175, 8.134, 11.647], [5.513, 8.206, 5.167], [3.717, 3.378, 9.694], [8.765, 9.824, 6.1], [5.03, 0.634, 8.109], [2.208, 0.648, 5.343], [1.751, 8.68, 11.521], [6.007, 3.052, 10.456], [5.65, 7.183, 8.861], [9.464, 10.357, 11.777], [8.81, 1.808, 9.521], [8.962, 6.721, 6.291], [9.609, 6.354, 15.122], [8.94, 5.704, 7.571], [10.147, 10.12, 5.256], [2.615, 5.998, 12.956], [7.987, 1.631, 8.086], [7.657, 6.452, 5.32], [0.04, 3.918, 8.728], [5.44, 9.821, 7.218], [5.764, 9.775, 5.611], [8.961, 4.293, 8.367], [6.112, 9.54, 12.389], [6.802, 9.243, 10.966], [9.965, 9.361, 9.379], [3.611, 1.467, 5.692], [2.461, 5.691, 5.179], [10.488, 5.085, 14.665], [8.666, 0.412, 7.29], [8.579, 1.216, 11.196], [1.766, 6.825, 7.426], [0.88, 10.078, 8.958], [6.324, 6.992, 7.365], [8.08, 4.492, 9.704], [2.665, 4.326, 10.444], [6.371, 1.542, 8.159], [6.106, 6.777, 5.759], [6.959, 0.73, 20.342], [8.414, 3.063, 7.437], [5.112, 5.533, 5.356], [1.93, 9.291, 9.997], [1.471, 6.856, 5.817], [5.997, 8.484, 9.763], [1.212, 5.65, 13.743], [4.819, 0.511, 5.015], [1.431, 3.312, 10.699], [8.879, 8.308, 6.696], [6.941, 4.743, 12.104], [3.632, 4.993, 7.402], [3.628, 3.132, 5.37], [5.618, 2.537, 14.223], [10.016, 2.206, 11.356], [9.504, 8.986, 10.884], [7.402, 0.167, 10.456], [1.202, 9.896, 5.762], [1.726, 8.403, 5.282], [6.674, 4.56, 10.524], [1.096, 9.805, 7.366], [4.09, 7.516, 8.446], [7.354, 10.024, 5.283], [7.708, 1.839, 12.455], [0.871, 1.192, 9.242], [0.166, 2.588, 9.857], [10.402, 6.494, 5.549], [4.136, 9.491, 23.551], [9.393, 9.486, 23.563], [5.283, 0.738, 23.985], [3.143, 9.486, 19.881], [1.698, 4.273, 20.231], [0.357, 2.486, 22.166], [8.009, 2.086, 15.081], [5.609, 5.99, 22.166], [5.279, 4.24, 23.98], [1.737, 0.722, 20.321], [4.132, 5.987, 23.55], [8.139, 2.486, 21.98], [5.735, 0.747, 18.543], [1.474, 0.738, 22.448], [4.397, 2.414, 18.161], [9.912, 2.275, 15.375], [1.653, 2.479, 18.284], [3.25, 6.029, 19.866], [0.36, 9.487, 22.168], [8.134, 5.989, 21.979], [9.893, 6.115, 17.742], [6.808, 4.039, 20.293], [2.085, 5.846, 18.206], [1.469, 7.736, 22.444], [7.352, 3.588, 13.712], [3.038, 2.487, 19.815], [7.086, 9.648, 18.355], [2.843, 0.742, 23.923], [0.493, 0.608, 18.608], [0.036, 7.732, 23.978], [5.703, 4.073, 18.52], [5.279, 7.738, 23.981], [5.349, 0.613, 16.41], [4.262, 0.73, 19.997], [8.097, 0.738, 23.941], [5.937, 7.882, 18.789], [4.134, 2.487, 23.552], [6.932, 7.337, 16.934], [2.882, 5.984, 21.961], [4.362, 7.806, 20.146], [1.47, 4.236, 22.445], [2.888, 9.498, 21.963], [8.323, 9.681, 14.524], [5.614, 9.491, 22.171], [8.179, 2.586, 19.883], [7.154, 5.214, 15.094], [2.84, 4.239, 23.919], [9.391, 2.483, 23.562], [0.354, 5.985, 22.162], [9.47, 0.912, 19.898], [8.094, 7.738, 23.936], [6.724, 4.238, 22.462], [0.036, 4.235, 23.98], [7.187, 7.904, 20.285], [2.887, 2.485, 21.962], [10.005, 9.185, 18.781], [2.84, 7.74, 23.913], [5.171, 8.801, 15.106], [8.355, 9.647, 19.89], [1.816, 7.761, 20.139], [9.388, 5.984, 23.562], [6.959, 2.334, 18.281], [8.093, 4.237, 23.936], [8.143, 9.495, 21.98], [0.673, 4.327, 18.311], [0.04, 0.735, 23.983], [2.045, 9.783, 18.141], [6.729, 0.739, 22.465], [3.245, 7.752, 16.529], [5.613, 2.488, 22.172], [6.724, 7.739, 22.463], [5.018, 6.088, 18.406], [4.586, 9.399, 18.206], [8.193, 6.015, 16.572], [6.632, 0.259, 14.149], [3.863, 1.869, 11.854], [9.526, 3.957, 13.949], [2.377, 2.816, 14.31], [3.791, 6.086, 14.043], [10.068, 1.298, 17.031], [1.815, 9.879, 12.606], [4.037, 2.422, 15.69], [0.552, 8.741, 15.874], [0.213, 1.002, 14.119], [0.352, 4.148, 16.044], [4.194, 4.202, 19.948], [7.506, 4.806, 17.714], [10.345, 9.306, 14.101], [0.929, 7.769, 17.782], [9.64, 3.67, 19.232], [8.114, 8.219, 11.08], [1.87, 1.715, 12.685], [4.789, 4.348, 16.472], [3.94, 9.538, 16.242], [2.46, 5.694, 9.628], [2.962, 0.328, 15.37], [4.899, 6.371, 15.763]]}, "structure_after_r2SCAN": {"cell_angstrom": [10.5, 10.5, 29.0], "elements": "O O O Si O Si O Si O O O Si Si O Si O Si O O Si O O O Si Si O O O Si Si O Si O Si O Si O Si O Si O O Si O Si O O O O Si O O O O O O O O O O Si O Si O Si O O O O O Si O Hf Hf O Hf O O O O O O Hf O Hf Hf O Hf O Hf O O O O O Hf Hf Hf O O Hf O Hf O O O O Hf Hf O O O Hf O O O Hf O O Hf O O O Hf O O O O O O Hf O Hf O O O Hf O O Hf O O Hf O O Nb Ce O O O O O O Ce O O O O O Ce Ce O O Ce O Nb O O Ce", "tags": "1110100110100011111010010000001110010101011001001011010100111100100011102221121221221211112211121112121211212121221211222122212121112122121212211111111111111111111111111", "positions_angstrom": [[2.874, 7.574, 11.718], [3.233, 4.922, 11.921], [4.611, 0.786, 9.677], [3.048, 6.274, 8.247], [5.797, 5.771, 9.691], [3.704, 4.766, 5.782], [3.866, 1.414, 7.292], [4.713, 2.236, 10.478], [0.327, 8.175, 11.538], [5.513, 8.206, 5.167], [3.755, 3.337, 9.746], [8.765, 9.824, 6.1], [5.03, 0.634, 8.109], [2.208, 0.648, 5.343], [1.872, 8.795, 11.401], [6.094, 3.094, 10.424], [5.646, 7.173, 8.841], [9.572, 10.367, 11.677], [8.795, 1.828, 9.488], [8.962, 6.721, 6.291], [9.874, 7.114, 14.691], [8.94, 5.704, 7.571], [10.147, 10.12, 5.256], [2.941, 6.295, 12.734], [7.987, 1.631, 8.086], [7.657, 6.452, 5.32], [0.04, 3.918, 8.728], [5.44, 9.821, 7.218], [5.764, 9.775, 5.611], [8.961, 4.293, 8.367], [6.235, 9.611, 12.342], [6.895, 9.202, 10.935], [10.024, 9.384, 9.315], [3.611, 1.467, 5.692], [2.461, 5.691, 5.179], [10.719, 5.76, 14.37], [8.666, 0.412, 7.29], [8.641, 1.191, 11.061], [1.766, 6.825, 7.426], [0.904, 10.173, 8.919], [6.324, 6.992, 7.365], [8.121, 4.539, 9.703], [2.752, 4.352, 10.472], [6.371, 1.542, 8.159], [6.106, 6.777, 5.759], [7.34, 1.581, 19.945], [8.414, 3.063, 7.437], [5.112, 5.533, 5.356], [2.019, 9.477, 9.927], [1.471, 6.856, 5.817], [6.055, 8.422, 9.779], [1.526, 6.188, 13.53], [4.819, 0.511, 5.015], [1.493, 3.382, 10.776], [8.879, 8.308, 6.696], [6.988, 4.976, 11.986], [3.632, 4.993, 7.402], [3.628, 3.132, 5.37], [5.785, 3.292, 14.132], [10.01, 2.253, 11.315], [9.589, 8.966, 10.803], [7.538, 0.052, 10.312], [1.202, 9.896, 5.762], [1.726, 8.403, 5.282], [6.696, 4.612, 10.452], [1.096, 9.805, 7.366], [4.09, 7.516, 8.446], [7.354, 10.024, 5.283], [7.65, 1.742, 12.254], [0.892, 1.279, 9.216], [0.249, 2.672, 9.886], [10.402, 6.494, 5.549], [4.537, 10.351, 23.156], [9.794, 10.346, 23.168], [5.684, 1.598, 23.59], [3.543, 10.325, 19.507], [2.09, 5.077, 19.852], [0.757, 3.346, 21.771], [8.365, 2.724, 14.696], [6.009, 6.85, 21.77], [5.68, 5.1, 23.585], [2.128, 1.559, 19.906], [4.533, 6.847, 23.155], [8.54, 3.346, 21.585], [6.088, 1.571, 18.151], [1.875, 1.598, 22.053], [4.735, 3.257, 17.806], [10.334, 2.894, 14.904], [2.044, 3.309, 17.874], [3.637, 6.856, 19.49], [0.76, 10.347, 21.772], [8.535, 6.849, 21.584], [10.218, 6.948, 17.397], [7.183, 4.892, 19.892], [2.427, 6.633, 17.859], [1.87, 8.596, 22.049], [7.547, 4.327, 13.761], [3.398, 3.334, 19.448], [7.447, 10.49, 17.96], [3.244, 1.602, 23.528], [0.861, 1.457, 18.22], [0.437, 8.592, 23.583], [6.051, 4.893, 18.164], [5.679, 8.598, 23.586], [5.424, 1.411, 16.109], [4.652, 1.561, 19.616], [8.498, 1.598, 23.546], [6.326, 8.718, 18.436], [4.534, 3.347, 23.157], [7.349, 8.129, 16.651], [3.282, 6.844, 21.566], [4.754, 8.619, 19.802], [1.871, 5.096, 22.05], [3.288, 10.358, 21.568], [8.339, 10.077, 14.405], [6.015, 10.35, 21.776], [8.543, 3.433, 19.491], [7.38, 6.021, 14.823], [3.24, 5.099, 23.524], [9.792, 3.343, 23.167], [0.755, 6.845, 21.767], [9.846, 1.786, 19.493], [8.494, 8.598, 23.541], [7.125, 5.098, 22.067], [0.436, 5.094, 23.585], [7.596, 8.759, 19.896], [3.287, 3.345, 21.567], [10.415, 10.06, 18.462], [3.24, 8.6, 23.518], [5.437, 9.458, 15.067], [8.727, 10.521, 19.507], [2.207, 8.627, 19.725], [9.789, 6.844, 23.166], [7.293, 3.159, 17.888], [8.494, 5.097, 23.541], [8.544, 10.355, 21.585], [1.025, 5.114, 17.932], [0.441, 1.595, 23.588], [2.494, 10.673, 17.653], [7.129, 1.599, 22.07], [3.391, 8.497, 16.17], [6.014, 3.348, 21.777], [7.124, 8.599, 22.068], [5.366, 6.935, 17.986], [4.942, 10.162, 17.878], [8.585, 6.815, 16.307], [6.697, 0.73, 13.848], [4.164, 1.899, 11.968], [9.741, 4.66, 13.664], [2.023, 3.187, 14.238], [4.121, 6.491, 13.808], [10.425, 2.2, 16.685], [1.897, 9.909, 12.583], [4.195, 3.226, 15.446], [0.736, 9.442, 15.683], [0.292, 1.216, 13.9], [0.531, 4.932, 15.783], [4.578, 5.051, 19.591], [7.869, 5.565, 17.356], [10.264, 9.533, 13.905], [1.279, 8.568, 17.513], [10.013, 4.546, 18.921], [8.224, 8.185, 11.095], [2.122, 1.694, 12.758], [5.062, 5.128, 16.151], [4.044, 10.273, 16.018], [2.461, 5.669, 9.613], [3.297, 0.931, 14.776], [5.226, 7.155, 15.461]]}, "run_times": ["melt and quench of 2 cells with the learned potential PET-MAD, 64 runs (169 atoms): 2,095 to 5,695 s each on 4 vCPUs (AMD EPYC, Intel Xeon).", "r²SCAN relaxation, 127 runs (169 atoms): 546 to 6,864 s each on 16 vCPUs (AMD EPYC, Intel Xeon).", "HSE06 single point, 4 runs (169 atoms): 672 to 1,962 s each on 16 vCPUs (AMD EPYC, Intel Xeon).", "r²SCAN relaxation, with no result as it passed its time limit: 21,604 s on 16 vCPUs (Intel Xeon)."]}